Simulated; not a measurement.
{"formula": "Gd5Lu3O12", "space_group": "I2_12_12_1", "property": "electric field gradients and quadrupole couplings", "method": {"name": "r²SCAN", "program": "dft", "known_error": "In our tests on 74 crystals, none a known magnet or with a U, 83 quadrupole couplings lay typically 10% from the measured ones, but small ones can be far off, and in four salts with nearly degenerate d orbitals Fe's Mössbauer splittings were mostly 1.6 to 3 times too large."}, "notes": ["The gradients are for atoms at rest. Vzz is the tensor's principal value of largest size. A coupling is the size of eQVzz/h, for the isotope's tabulated quadrupole moment Q (Stone, IAEA, INDC(NDS)-0833, 2021). A site's number counts its element's sites in the structure's order.", "Spin–orbit coupling is left out, which can move the gradients at and beside Gd and Lu. In our tests it moved some heavy elements' by next to nothing, and Bi's in Bi₂Se₃ by over half.", "The gradients are those of the magnetic state, whose order, uneven filling of the orbitals or slight distortion can give a site a gradient or an asymmetry that the structure's symmetry forbids. Where it makes a site's atoms differ, the largest is given. An NQR line leaves out the hyperfine field of that order, which would split it.", "The remaining notes are on the crystal's structure and ground state.", "The gap in r²SCAN is typically 20 to 30% too narrow, by our tests.", "r²SCAN can choose the wrong magnetic order, or give one to a crystal that really has none."], "caution": "Some of these results are doubtful; see the notes after them.", "values": {"sites": {"Gd1": {"Vzz_1e21_V_per_m2": -15.1, "asymmetry": 0.83, "isotope": "155Gd", "quadrupole_coupling_size_MHz": 464, "highest_NQR_line_MHz": 257}, "Gd2": {"Vzz_1e21_V_per_m2": -17.2, "asymmetry": 0.47, "isotope": "155Gd", "quadrupole_coupling_size_MHz": 529, "highest_NQR_line_MHz": 274}, "Gd3": {"Vzz_1e21_V_per_m2": -16.1, "asymmetry": 0.81, "isotope": "155Gd", "quadrupole_coupling_size_MHz": 494, "highest_NQR_line_MHz": 273}, "Gd4": {"Vzz_1e21_V_per_m2": -13.6, "asymmetry": 0.86, "isotope": "155Gd", "quadrupole_coupling_size_MHz": 417, "highest_NQR_line_MHz": 233}, "Gd5": {"Vzz_1e21_V_per_m2": -13.0, "asymmetry": 0.81, "isotope": "155Gd", "quadrupole_coupling_size_MHz": 401, "highest_NQR_line_MHz": 221}, "Lu1": {"Vzz_1e21_V_per_m2": -13.0, "asymmetry": 0.56, "isotope": "175Lu", "quadrupole_coupling_size_MHz": 1094, "highest_NQR_line_MHz": 227}, "Lu2": {"Vzz_1e21_V_per_m2": 25.6, "asymmetry": 0.17, "isotope": "175Lu", "quadrupole_coupling_size_MHz": 2159, "highest_NQR_line_MHz": 461}, "O1": {"Vzz_1e21_V_per_m2": 2.04, "asymmetry": 0.07, "Vzz_axis": "at 36° to its shortest bond (to Lu)", "isotope": "17O", "quadrupole_coupling_size_MHz": 1.26, "highest_NQR_line_MHz": 0.379}, "O2": {"Vzz_1e21_V_per_m2": 1.87, "asymmetry": 0.21, "Vzz_axis": "at 42° to its shortest bond (to Lu)", "isotope": "17O", "quadrupole_coupling_size_MHz": 1.16, "highest_NQR_line_MHz": 0.345}, "O3": {"Vzz_1e21_V_per_m2": 1.67, "asymmetry": 0.83, "Vzz_axis": "at 86° to its shortest bond (to Lu)", "isotope": "17O", "quadrupole_coupling_size_MHz": 1.03, "highest_NQR_line_MHz": 0.281}, "O4": {"Vzz_1e21_V_per_m2": 1.73, "asymmetry": 0.32, "Vzz_axis": "at 40° to its shortest bond (to Lu)", "isotope": "17O", "quadrupole_coupling_size_MHz": 1.07, "highest_NQR_line_MHz": 0.315}, "O5": {"Vzz_1e21_V_per_m2": 1.37, "asymmetry": 0.59, "Vzz_axis": "at 43° to its shortest bond (to Lu)", "isotope": "17O", "quadrupole_coupling_size_MHz": 0.85, "highest_NQR_line_MHz": 0.24}, "O6": {"Vzz_1e21_V_per_m2": 1.69, "asymmetry": 0.24, "Vzz_axis": "at 41° to its shortest bond (to Lu)", "isotope": "17O", "quadrupole_coupling_size_MHz": 1.05, "highest_NQR_line_MHz": 0.311}}}, "structure": {"cell": {"a": 10.626, "b": 10.629, "c": 10.655}, "sites": [["Gd", "4a", 0.0332, 0, 0.25], ["Gd", "4b", 0.25, 0.4687, 0], ["Gd", "4b", 0.25, 0.9666, 0], ["Gd", "4c", 0, 0.25, 0.0314], ["Gd", "4c", 0, 0.25, 0.5353], ["Lu", "4a", 0.5344, 0, 0.25], ["Lu", "8d", 0.2475, 0.2498, 0.7514], ["O", "8d", 0.1081, 0.3505, 0.876], ["O", "8d", 0.1137, 0.1558, 0.3782], ["O", "8d", 0.1181, 0.1088, 0.6575], ["O", "8d", 0.1226, 0.3877, 0.1541], ["O", "8d", 0.1534, 0.379, 0.6152], ["O", "8d", 0.155, 0.1223, 0.1116]], "relaxed_in": "r²SCAN", "starting_structure": "a guess, made by putting other elements into another crystal's structure, and relaxing or resizing it with learned potentials"}, "ground_state": {"method": "r²SCAN", "program": "dft", "energy_above_hull_meV_per_atom": 9, "magnetic_order": "ferrimagnetic", "kind_of_order_is_decided_in_this_method": false}, "notes_on_the_results": {"notes": ["By Löwdin's projections, O1's p orbital along the axis of Vzz holds 1.66 electrons, and the two across it 1.67 each on average; O2's p orbital along the axis of Vzz holds 1.65 electrons, and the two across it 1.67 each on average; O4's p orbital along the axis of Vzz holds 1.65 electrons, and the two across it 1.67 each on average. These counts move charge from anions to cations, so they compare only between sites with like neighbours, and to about 0.03 electron. In our tests an imbalance of under 0.2 electron followed the gradient poorly.", "The gradient at Gd1, Gd2, Gd3, Gd4 and Gd5 is less sure than the known error says: in our tests on three metals, Gd's was 0.4 to 1.6 times the measured one.", "Where the asymmetry is near 1, Vzz's sign and axis say little.", "The remaining notes are on the crystal's structure and ground state.", "The magnetic order is undecided, since the lowest states are too close to rank with confidence."]}, "run_times": {"this_property": ["r²SCAN single point with electric field gradients (40 atoms, 72 k-points, spin-polarised): 3.3 min on 16 vCPUs (AMD EPYC).", "r²SCAN single point (40 atoms, 72 k-points, spin-polarised): 4.2 min on 16 vCPUs (AMD EPYC).", "Together these used 2.0 vCPU-hours."]}}